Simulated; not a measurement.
{"formula": "RuPt2", "space_group": "I4/mmm", "property": "optical response and colour of a metal", "method": {"name": "r²SCAN", "program": "dft", "known_error": "In our tests on 21 metals, its reflectance near 633 nm missed the measured one by 4 percentage points in the median, but by 19 to 28 in copper, TiN and AuAl₂, and in an earlier test by 38 in VN."}, "notes": ["The spectrum is that of independent particles, without local fields or spin–orbit coupling. The free electrons' damping isn't calculated, but taken as 0.1 eV. The transitions between bands are smeared by 0.1 eV, and their lifetimes, which would smooth peaks and dips, are left out.", "A reflectance is a flat surface's at normal incidence, and the colour is that of its mirror reflection in daylight. They and ε are means over polarisations. The film is free-standing and has that mean ε, and the sunlight is AM1.5G. The sphere is far smaller than the wavelength, and a value for a range is a mean over photon energy.", "These are the figures of the magnetic order that is given, and can change much with that order. The plasma energy and colour can be far off if the moments are false.", "The lowest plasmon is taken as the first energy at which ε₁ rises through zero with an ε₂ under 2, or under 5 if that zero is sharp.", "The remaining notes are on the crystal's structure and ground state.", "The magnetic orders were compared without spin–orbit coupling, which is strong on Ru, and can change which is lowest."], "caution": "The crystal's structure or ground state is in some doubt; see the notes after the results.", "values": {"unscreened_plasma_energy_of_free_electrons_eV": 6.73, "least_unscreened_plasma_energy_over_polarisations_eV": 5.32, "polarisation_of_plasmon_and_onset": "across c", "lowest_plasmon_eV": null, "interband_onset_eV": null, "reflectance_percent": {"450 nm": 73, "550 nm": 74, "633 nm": 78, "650 nm": 78}, "permittivity_at_633_nm": {"ε1": -27, "ε2": 31}, "interband_ε2": {"0.5 eV": 178, "0.75 eV": 117, "1 eV": 80, "1.25 eV": 57, "1.5 eV": 45, "2 eV": 29, "3 eV": 16, "5 eV": 5.2}, "plasmonic_quality_−ε1/ε2_at_633_nm": 0.88, "colour_CIELAB": {"L*": 89, "a*": 1, "b*": 2, "C*": 2}, "sunlight_absorbed_by_an_opaque_piece_percent": 21, "daylight_through_a_10_nm_film_percent": 12, "width_of_hyperbolic_range_eV": 0.0, "absorption_of_a_small_sphere_in_water_um2_per_um3": {"400 to 700 nm": 8.2, "700 to 1350 nm": 1.8}, "mean_interband_ε2_from_800_to_2500_nm": 88}, "structure": {"cell": {"a": 2.734, "c": 11.803}, "sites": [["Ru", "2a", 0, 0, 0], ["Pt", "4e", 0, 0, 0.3398]], "relaxed_in": "r²SCAN", "starting_structure": "a calculated one from the Alexandria database"}, "ground_state": {"method": "r²SCAN", "program": "dft", "energy_above_hull_meV_per_atom": 28, "magnetic_order": "antiferromagnetic", "kind_of_order_is_decided_in_this_method": false}, "notes_on_the_results": {"notes": ["The free electrons' plasma energy is 6.73 eV (7.3 across c and 5.3 along c). The plasmon is given for light polarised across c, where the crystal conducts best. That polarisation's ε₁ first rises through zero at 9.37 eV, but with an ε₂ of 3.3 that is too damped to count as a plasmon. With such a loss a zero counts only if its width is under a fifth of its energy, and this one's width is 6.90 eV. That polarisation has no plasmon up to 24 eV.", "For light polarised across c, the ε₂ of the transitions between bands is already over 1 at 0.3 eV, the lowest energy that is looked at, so no onset is given.", "The absorption of a small sphere of it in water has no strong, clear peak between 0.5 and 5 eV, but rises to 79 μm² per μm³ by 5 eV. The sphere's plasmon needs ε₁ near −3.5 and a small ε₂.", "From 7.66 eV to 8 eV, the highest that is looked at, ε₁ is negative for one polarisation and positive for another. But to count as hyperbolic it has to be larger in size than ε₂ in both, and no such range is 0.05 eV wide. Within that stretch it comes nearest at 7.82 eV, where ε is −0.13 + 4.2i across c and 0.10 + 3.3i along c.", "The remaining notes are on the crystal's structure and ground state.", "The magnetic order is undecided, since the lowest states are too close to rank with confidence. DFT often gives a metal weak moments that the real one lacks, so this one's may not be real.", "Spin–orbit coupling takes the ground state's largest spin moment from 0.37 to 0.25 μB."]}, "run_times": {"this_property": ["r²SCAN single point with independent-particle optics (6 atoms, 2,304 k-points, 113 bands, k·p interpolation between the k-points, spin-polarised): 2.3 min on 16 vCPUs (Intel Xeon)."]}}